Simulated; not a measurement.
{"series": "v_Se in monolayer WSe₂", "what_changes": "the biaxial strain", "about": "These values are gathered from the members' own records, and the series may have further members that aren't given here. A pair of members is compared in the methods that have both. The methods disagree on it if two put it in opposite orders, each by more than any stated margin, and it's otherwise too close to tell if one is within that margin. Signs are counted likewise. A percentage is null where the mean size is within the margin. Agreement between methods doesn't show that they're right.", "quantities": [{"quantity": "the neutral defect's formation energy, with every element from its own phase, in eV", "methods_and_checks": ["Plane-wave DFT, of single defects or pairs in free-standing monolayers, in cells of 72 to 252 sites at Γ, with no spin–orbit coupling. Each charge's lowest shape and spin was searched for, and charged cells are corrected to a lone defect. HSE06, r²SCAN+rVV10 and rev-vdW-DF2 are relaxed on their own lattices. The screened hybrid, whose exact exchange follows the sheet's screening, is a single point on HSE06's structure. X_Y is X on a site of Y, v a vacancy, ad an adatom and i an interstitial. The levels missed their lab check, by about 15% of the gap against 12 that were measured on substrates, and ordered those no better than chance. HSE06's type of doping was right in 24 of 26 cases. No formation energy was checked against a measurement."], "members": [{"member": "-2%", "HSE06": 2.47, "r²SCAN+rVV10": 2.45, "rev-vdW-DF2": 2.27}, {"member": "0%", "HSE06": 2.91, "r²SCAN+rVV10": 2.9, "rev-vdW-DF2": 2.68}, {"member": "+2%", "HSE06": 3.3, "r²SCAN+rVV10": 3.29, "rev-vdW-DF2": 3.04}, {"member": "+4%", "HSE06": 3.65, "r²SCAN+rVV10": 3.63, "rev-vdW-DF2": 3.35}], "agreement": {"margin": 0.1, "all methods": {"on_each_member's_sign": {"agree": 4, "disagree": 0}, "on_each_pair's_order": {"agree": 6, "disagree": 0}}, "r²SCAN+rVV10 against HSE06": {"on_each_member's_sign": {"agree": 4, "disagree": 0}, "on_each_pair's_order": {"agree": 6, "disagree": 0}, "mean_difference": -0.015, "mean_absolute_difference_as_percent_of_the_mean_size": 0.5, "mean_absolute_difference_in_changes_between_members_as_percent_of_their_mean_size": 1.0}, "rev-vdW-DF2 against HSE06": {"on_each_member's_sign": {"agree": 4, "disagree": 0}, "on_each_pair's_order": {"agree": 6, "disagree": 0}, "mean_difference": -0.247, "mean_absolute_difference_as_percent_of_the_mean_size": 8.0, "mean_absolute_difference_in_changes_between_members_as_percent_of_their_mean_size": 8.4}}}, {"quantity": "the (0/-1) level, in eV above the middle of each method's own gap", "methods_and_checks": ["Plane-wave DFT, of single defects or pairs in free-standing monolayers, in cells of 72 to 252 sites at Γ, with no spin–orbit coupling. Each charge's lowest shape and spin was searched for, and charged cells are corrected to a lone defect. HSE06, r²SCAN+rVV10 and rev-vdW-DF2 are relaxed on their own lattices. The screened hybrid, whose exact exchange follows the sheet's screening, is a single point on HSE06's structure. X_Y is X on a site of Y, v a vacancy, ad an adatom and i an interstitial. The levels missed their lab check, by about 15% of the gap against 12 that were measured on substrates, and ordered those no better than chance. HSE06's type of doping was right in 24 of 26 cases. No formation energy was checked against a measurement."], "members": [{"member": "-2%", "note": "HSE06's gap is 2.15 eV.", "HSE06": 0.71, "screened hybrid": 0.7, "r²SCAN+rVV10": 0.7, "rev-vdW-DF2": 0.76}, {"member": "0%", "note": "HSE06's gap is 2.08 eV.", "HSE06": 0.67, "screened hybrid": 0.67, "r²SCAN+rVV10": 0.68, "rev-vdW-DF2": 0.7}, {"member": "+2%", "note": "HSE06's gap is 1.79 eV.", "HSE06": 0.73, "screened hybrid": 0.74, "r²SCAN+rVV10": 0.74, "rev-vdW-DF2": 0.78}, {"member": "+4%", "note": "HSE06's gap is 1.49 eV.", "HSE06": 0.71, "screened hybrid": 0.72, "r²SCAN+rVV10": 0.7, "rev-vdW-DF2": 0.78}], "agreement": {"margin": 0.1, "all methods": {"on_each_member's_sign": {"agree": 4, "disagree": 0}, "on_each_pair's_order": {"agree": 0, "disagree": 0, "too_close_to_tell": 6}}, "screened hybrid against HSE06": {"on_each_member's_sign": {"agree": 4, "disagree": 0}, "on_each_pair's_order": {"agree": 0, "disagree": 0, "too_close_to_tell": 6}, "mean_difference": 0.0025, "mean_absolute_difference_as_percent_of_the_mean_size": 1.1, "mean_absolute_difference_in_changes_between_members_as_percent_of_their_mean_size": null}, "r²SCAN+rVV10 against HSE06": {"on_each_member's_sign": {"agree": 4, "disagree": 0}, "on_each_pair's_order": {"agree": 0, "disagree": 0, "too_close_to_tell": 6}, "mean_difference": 0.0, "mean_absolute_difference_as_percent_of_the_mean_size": 1.4, "mean_absolute_difference_in_changes_between_members_as_percent_of_their_mean_size": null}, "rev-vdW-DF2 against HSE06": {"on_each_member's_sign": {"agree": 4, "disagree": 0}, "on_each_pair's_order": {"agree": 0, "disagree": 0, "too_close_to_tell": 6}, "mean_difference": 0.05, "mean_absolute_difference_as_percent_of_the_mean_size": 7.1, "mean_absolute_difference_in_changes_between_members_as_percent_of_their_mean_size": null}}}]}